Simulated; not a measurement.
{"formula": "Bi2Mo2O9", "space_group": "P2_1/c", "property": "formation and cohesive energy", "units": {"formation energy": "eV per atom", "cohesive energy": "eV per atom"}, "notes": ["These energies are for 0 K, without zero-point motion, and without spin–orbit coupling unless their method names it.", "The starting structure is a measured one from the Crystallography Open Database, with 104 atoms in the primitive cell.", "The ground states with a U are in PBE+U (U = 4.38 eV on Mo).", "A method without structure_from relaxed the crystal itself. Its time sums all of its runs on this crystal, with any search of magnetic orders. A method with structure_from starts from that ground state, whose runs its time leaves out, and so does one with relaxed_again_from, which then relaxes the crystal by its own method. Runs on elements and free atoms, which many crystals share, are mostly left out too. Machines differ, so like runs' times can differ severalfold. K-points are counted before symmetry."], "caution": "Some of these results are doubtful; see the notes after them.", "calculated": {"the local density approximation": [{"method": "LDA", "program": "our DFT code", "notes": ["Its PAW files were made for PBE, and in tests two programs' LDA formation energies typically differed by 0.01 eV per atom, and by 0.02 in oxides."], "values": {"formation energy": -1.992}, "vCPU_hours": 1.9, "longest_run": "Our DFT code, LDA single point with band energies (104 atoms, 8 k-points, bands at 46 k-points): 96 s on 16 vCPUs (AMD EPYC)"}], "GGAs": [{"method": "BLYP", "program": "our DFT code", "values": {"formation energy": -1.85}, "vCPU_hours": 1.9, "longest_run": "Our DFT code, BLYP single point with band energies (104 atoms, 8 k-points, bands at 44 k-points): 84 s on 16 vCPUs (AMD EPYC)"}, {"method": "PBE", "program": "our DFT code", "values": {"formation energy": -1.743}, "vCPU_hours": 2.2, "longest_run": "Our DFT code, PBE single point with band energies (104 atoms, 8 k-points, bands at 44 k-points): 1.9 min on 16 vCPUs (Intel Xeon)"}, {"method": "PBEsol", "program": "our DFT code", "values": {"formation energy": -1.77}, "vCPU_hours": 2.0, "longest_run": "Our DFT code, PBEsol single point (104 atoms, 36 k-points): 99 s on 16 vCPUs (Intel Xeon)"}, {"method": "revPBE", "program": "our DFT code", "values": {"formation energy": -1.624}, "vCPU_hours": 2.6, "longest_run": "Our DFT code, revPBE single point with band energies (104 atoms, 8 k-points, bands at 43 k-points): 1.8 min on 16 vCPUs (AMD EPYC)"}, {"method": "RPBE", "program": "our DFT code", "values": {"formation energy": -1.63}, "vCPU_hours": 2.4, "longest_run": "Our DFT code, RPBE single point with band energies (104 atoms, 8 k-points, bands at 42 k-points): 1.8 min on 16 vCPUs (Intel Xeon)"}], "GGAs with dispersion forces": [{"method": "optB88-vdW", "program": "VASP 6.6.1", "values": {"formation energy": -1.938}}, {"method": "PBE+D3", "program": "our DFT code", "caution": "Some of these results are doubtful; see the notes after them.", "values": {"formation energy": -1.773}, "vCPU_hours": 2.0, "longest_run": "Our DFT code, PBE+D3 single point with band energies (104 atoms, 8 k-points, bands at 43 k-points): 1.8 min on 16 vCPUs (Intel Xeon)"}, {"method": "rev-vdW-DF2", "program": "VASP 6.6.1", "values": {"formation energy": -1.85}}, {"method": "revPBE+D3", "program": "our DFT code", "caution": "Some of these results are doubtful; see the notes after them.", "values": {"formation energy": -1.686}, "vCPU_hours": 2.6, "longest_run": "Our DFT code, revPBE+D3 single point with band energies (104 atoms, 8 k-points, bands at 52 k-points): 5.0 min on 16 vCPUs (Intel Xeon)"}, {"method": "rVV10", "program": "VASP 6.6.1", "values": {"formation energy": -1.911}}, {"method": "vdW-DF-cx", "program": "VASP 6.6.1", "values": {"formation energy": -1.794}}, {"method": "vdW-DF2", "program": "VASP 6.6.1", "values": {"formation energy": -2.029}}, {"method": "vdW-DF3-opt2", "program": "VASP 6.6.1", "values": {"formation energy": -1.881}}], "meta-GGAs": [{"method": "LAK", "program": "VASP 6.6.1", "values": {"formation energy": -1.946}}, {"method": "MS2", "program": "VASP 6.6.1", "values": {"formation energy": -1.727}}, {"method": "revTPSS", "program": "VASP 6.6.1", "notes": ["In our tests this functional took one or more elements, which it isn't run on, to energies that seem too low by over 0.1 eV per atom. A compound could do the same."], "values": {"formation energy": -1.689}}, {"method": "r²SCAN", "program": "our DFT code", "values": {"formation energy": -1.857, "cohesive energy": 5.04}, "vCPU_hours": 2.8, "longest_run": "Our DFT code, r²SCAN single point with band energies (104 atoms, 8 k-points, bands at 45 k-points): 1.8 min on 16 vCPUs (AMD EPYC)"}, {"method": "r²SCAN+D3", "program": "our DFT code", "caution": "Some of these results are doubtful; see the notes after them.", "values": {"formation energy": -1.876}, "vCPU_hours": 2.4, "longest_run": "Our DFT code, r²SCAN+D3 single point with band energies (104 atoms, 8 k-points, bands at 45 k-points): 97 s on 16 vCPUs (AMD EPYC)"}, {"method": "r²SCAN+D4", "program": "our DFT code", "values": {"formation energy": -1.894}, "vCPU_hours": 3.1, "longest_run": "Our DFT code, r²SCAN+D4 single point with band energies (104 atoms, 8 k-points, bands at 45 k-points): 2.2 min on 16 vCPUs (Intel Xeon)"}, {"method": "r²SCAN+rVV10", "program": "our DFT code", "values": {"formation energy": -1.892, "cohesive energy": 5.18}, "vCPU_hours": 2.3, "longest_run": "Our DFT code, r²SCAN+rVV10 single point (104 atoms, 36 k-points): 2.1 min on 16 vCPUs (Intel Xeon)"}, {"method": "SCAN", "program": "VASP 6.6.1", "values": {"formation energy": -1.803}}, {"method": "r²SCAN+rVV10, corrected for spin–orbit coupling", "program": "our DFT code", "structure_from": "r²SCAN+rVV10", "spin_orbit_shift_from": {"formation energy": "r²SCAN+rVV10+SOC in our DFT code"}, "values": {"formation energy": -1.813}, "vCPU_hours": 1.4, "longest_run": "Our DFT code, r²SCAN+rVV10+SOC single point with band energies (104 atoms, 4 k-points, bands at 15 k-points): 5.1 min on 16 vCPUs (AMD EPYC)"}, {"method": "r²SCAN, corrected for spin–orbit coupling", "program": "our DFT code", "structure_from": "r²SCAN", "spin_orbit_shift_from": {"formation energy": "r²SCAN+SOC in our DFT code"}, "values": {"formation energy": -1.777}, "vCPU_hours": 2.8, "longest_run": "Our DFT code, r²SCAN+SOC single point with band energies (104 atoms, 4 k-points, bands at 14 k-points): 10 min on 16 vCPUs (Intel Xeon)"}], "functionals with a Hubbard U": [{"method": "PBE+U", "program": "our DFT code", "is_fitted_to_such_measurements": true, "notes": ["The reference energies of O₂, F₂, Cl₂ and each metal with a U, and most values of U, were fitted to measured formation enthalpies, which may have included this crystal's."], "values": {"formation energy": -1.85}, "vCPU_hours": 2.9, "longest_run": "Our DFT code, PBE+U single point with band energies (104 atoms, 36 k-points, bands at 38 k-points): 2.8 min on 16 vCPUs (Intel Xeon)"}], "hybrid functionals": [{"method": "B3LYP", "program": "our DFT code", "values": {"formation energy": -1.835}, "vCPU_hours": 6.4, "longest_run": "Our DFT code, B3LYP single point with band energies (104 atoms, 2 k-points, bands at 3 k-points): 4.8 min on 32 vCPUs (Intel Xeon)"}, {"method": "HSE06", "program": "our DFT code", "values": {"formation energy": -1.672}, "vCPU_hours": 6.8, "longest_run": "Our DFT code, HSE06 relaxation (104 atoms, 2 k-points, 7 steps): 2.9 min on 32 vCPUs (Intel Xeon)"}, {"method": "HSE06+D3", "program": "our DFT code", "caution": "Some of these results are doubtful; see the notes after them.", "values": {"formation energy": -1.674}, "vCPU_hours": 7.1, "longest_run": "Our DFT code, HSE06 single point with band energies (104 atoms, 4 k-points, bands at 3 k-points): 4.7 min on 32 vCPUs (Intel Xeon)"}, {"method": "HSEsol", "program": "our DFT code", "values": {"formation energy": -1.71}, "vCPU_hours": 44, "longest_run": "Our DFT code, HSEsol single point with band energies (104 atoms, 4 k-points, bands at 2 k-points): 44 min on 32 vCPUs (AMD EPYC)"}, {"method": "PBE0", "program": "our DFT code", "values": {"formation energy": -1.686}, "vCPU_hours": 13, "longest_run": "Our DFT code, PBE0 relaxation (104 atoms, 2 k-points, 8 steps): 16 min on 32 vCPUs (Intel Xeon)"}, {"method": "r²SCAN0", "program": "our DFT code", "values": {"formation energy": -1.757}, "vCPU_hours": 5.4, "longest_run": "Our DFT code, r²SCAN0 relaxation (104 atoms, 2 k-points, 8 steps): 3.0 min on 32 vCPUs (Intel Xeon)"}, {"method": "r²SCANh", "program": "our DFT code", "values": {"formation energy": -1.816}, "vCPU_hours": 4.4, "longest_run": "Our DFT code, r²SCANh single point with band energies (104 atoms, 2 k-points, bands at 3 k-points): 1.7 min on 32 vCPUs (AMD EPYC)"}, {"method": "HSE06, corrected for spin–orbit coupling", "program": "our DFT code", "structure_from": "HSE06", "spin_orbit_shift_from": {"formation energy": "r²SCAN+SOC in our DFT code"}, "values": {"formation energy": -1.593}, "vCPU_hours": 16, "longest_run": "Our DFT code, HSE06+SOC single point with band energies (104 atoms, 2 k-points, bands at 5 k-points): 27 min on 32 vCPUs (AMD EPYC)"}]}, "without_a_value": [{"methods": ["AM05 in VASP", "BEEF-vdW in VASP", "optB86b-vdW in VASP"], "why": "It gave no result. It was stopped before it finished."}, {"methods": ["r²SCAN-L in VASP"], "why": "Our set-up doesn't run it."}, {"methods": ["OFR2 in VASP"], "why": "Our set-up doesn't run it."}], "notes_on_the_results": {"notes_on_several_methods": [{"methods": ["PBE+D3", "revPBE+D3", "r²SCAN+D3", "HSE06+D3"], "note": "D3's coefficients change steeply with this crystal's size, which may have given it a false cell, energy, modulus or magnetic order."}]}}